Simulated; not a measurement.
{"film": "amorphous Zn₂SiO₄", "guest": "Rb", "charge": "+1", "method": "Plane-wave PAW DFT in our DFT code, at Γ, in fixed periodic cells with one added atom of the guest. Many starts were proposed by a learned potential, and r²SCAN found every structure here, with a cutoff of 330 eV, coarse grids and a held total spin. Energies are single points at those structures, with a free spin and the program's search for lower electronic states, in r²SCAN, r²SCAN+rVV10 and PBEsol at 570 eV, and in HSE06 and DD-PBE0 at 510 eV. (The cutoffs are smooth, and the program's warnings quote their upper ends, 10% higher.) Another method may prefer another site, spin or path than r²SCAN's. DD-PBE0 is PBE0 with 1/ε∞ of exact exchange, here 0.32. A full shell with a wide gap was tested for a magnetic state only in r²SCAN. There is no spin–orbit coupling, and no thermal or zero-point term. A cell's highest filled and lowest empty Kohn–Sham levels are given where they lie at the guest, shifted for its images, which can put them outside the gap.", "cells": "The film is modelled by 5 periodic cells, with no surface, which were chosen from 8 for a low energy and a wide gap. They were quenched from the melt, with springs to keep hot anions from pairing: 5 by the learned potential NEP89, under 1 GPa, at a median of about 8 K/ps. The learned potential PET-MAD-S 1.6 then annealed each briefly and kept whichever of 320 or more local disturbances lowered it, and r²SCAN+rVV10 relaxed it to zero stress. This record uses 2 of them.", "check_against_measurements": "This film and charge haven't been checked. In the method's main check, which it missed, singly charged ions' barriers in SiO₂ and As₂Se₃ were about a quarter too low. Six looser comparisons were from 56% too low to 31% too high, and four disputed or doubtful measurements were missed by factors of 2 to 9.", "known_errors": "Cells' barriers scatter by a median 21% of their mean. A missed chain leaves a barrier too high, and a missed site too low. Searched twice as hard from another seed, 11 barriers under 2.8 eV moved by a mean of 7% (37% at worst). Higher ones are usually too high: 11 moved by a mean of 12% (39% at worst), mostly downwards. The RPA, at r²SCAN's structures, differed from 113 full shells' barriers by a mean of 4%, and VASP's r²SCAN from 14 barriers by 1%. In cells four times as large, 9 barriers at charge +1 moved by a mean of 1.4%, and 3 other saddles weren't found again. Real films have rarer and deeper traps, and other defects, than a few small cells do.", "film_alone": {"atoms_in_a_cell": {"O": 64, "Si": 16, "Zn": 32}, "density_g_per_cm3": 4.56, "r²SCAN_permittivity_at_Γ_as_a_median_of_three_cells": {"static": 9.92, "optical": 3.15}, "gap_at_Γ_eV": {"r²SCAN": 2.85, "r²SCAN+rVV10": 2.79, "PBEsol": 2.27, "HSE06": 4.15, "DD-PBE0": 5.62}}, "definitions": "A cell's barrier is the highest top on the lowest chain of hops found that takes the guest from its lowest site to a site at least 10 Å away, and counts from the lowest site. The search, in r²SCAN, pulled the guest from the low sites in many directions, ran elastic bands between some of them, converged the saddles that mattered, and relaxed to both sides of each. The other methods were run only at the first site and r²SCAN's one or two highest tops, so they can miss their own highest. It's that atom's own barrier, with no field and no other defect. The charge is the whole cell's, and the barrier has no correction for its images. The film's strain energy is that of its atoms as they stand, with the guest taken away, over the untouched film. Its lasting change compares the last site with the first, each emptied and relaxed. Two of the film's atoms count as bonded up to 0.33 Å over their covalent radii's sum, unless both are Si, Ge, B or P and they share two or more N, O or C neighbours. A bond is listed as broken or made only if their distance also changes by over 0.5 Å, and a metal's contacts with metals, Si or Ge aren't listed.", "this_charge's_mean_energy_over_the_stablest_at_mid-gap_eV": {"r²SCAN": 0.0, "HSE06": 0.0}, "mean_barrier_eV": {"r²SCAN": 3.07, "r²SCAN+rVV10": 3.03, "PBEsol": 2.81, "HSE06": 3.15, "DD-PBE0": 3.17}, "methods_spread_percent_of_r²SCAN's": 12, "methods_agree_on_the_cells'_order": true, "rates": {"about": "log₁₀ of the rate a second of such a move, from each method's mean barrier, with an assumed prefactor of 10¹³ a second, no field, and the film and the charge unchanged. An error of 0.2 eV is 1.5 powers of ten at 400 °C.", "100 °C": {"r²SCAN": -28.5, "r²SCAN+rVV10": -27.9, "PBEsol": -25.0, "HSE06": -29.5, "DD-PBE0": -29.8, "r²SCAN's_slowest_and_fastest_cells": [-31.0, -25.9]}, "400 °C": {"r²SCAN": -10.0, "r²SCAN+rVV10": -9.7, "PBEsol": -8.0, "HSE06": -10.6, "DD-PBE0": -10.7, "r²SCAN's_slowest_and_fastest_cells": [-11.4, -8.6]}}, "by_cell": {"cell 1": {"search": "10 paths that a learned potential proposed, 689 pulls (6 of them drawing together atoms of the film that had lost a bond) and 17 bands met 231 sites and 81 converged saddles, in 31,796 force calls, of which the last 7,858 gained little or nothing. It had gone on from a lower site that was found after it first ended.", "barrier_eV": {"r²SCAN": 3.26, "r²SCAN+rVV10": 3.22, "PBEsol": 2.96, "HSE06": 3.33, "DD-PBE0": 3.35}, "r²SCAN": {"lowest_site": {"film's_bonds_changed": {"broken": {"Zn–O": 8, "Si–O": 1}, "made": {"Zn–O": 5, "Si–O": 1}}, "neighbours_Å": "O 2.50, O 2.69, O 2.70, O 2.75, O 2.82, O 2.98, O 2.99, O 3.25", "guest's_Bader_charge_e": 0.86, "cell's_moment_μB": 0, "film's_strain_energy_eV": 0.89, "atoms_within_3.6_Å_of_the_guest_xyz": "O 1.40 1.33 -1.59; O -0.34 -1.52 2.20; O -2.64 0.12 0.58; O 2.38 -1.26 0.55; O -1.24 0.54 -2.47; O 0.56 -2.92 -0.17; O -1.17 1.44 2.35; Zn -2.74 0.11 -1.41; Si -2.39 1.58 1.25; Si 2.02 -2.31 -0.63; Zn 1.67 -1.52 2.33; O -2.00 2.57 0.00; O 1.97 -1.64 -2.09; Zn 2.45 0.15 -2.63"}, "highest_top": {"distance_from_the_lowest_site_Å": 4.0, "film's_bonds_changed_since_then": {"broken": {"Zn–O": 5}, "made": {"Zn–O": 8}}, "neighbours_Å": "O 2.42, O 2.59, Zn 2.70, O 2.72, O 2.74, O 2.75, O 2.81, Zn 2.88, Si 2.89, Zn 2.96, O 2.97, O 3.10, O 3.16", "guest's_Bader_charge_e": 0.8, "cell's_moment_μB": 0, "film's_strain_energy_eV": 2.36, "atoms_within_3.6_Å_of_the_guest_xyz": "O -2.09 -0.86 0.88; O 1.09 1.11 -2.07; Zn -1.74 -1.94 -0.71; O 2.04 1.74 0.41; O 1.30 0.23 2.40; O 0.15 -2.36 -1.41; O -0.20 2.29 1.61; Zn 1.65 -1.08 -2.10; Si 1.30 1.74 1.90; Zn 2.44 -0.90 1.40; O -1.88 -0.66 -2.20; Zn -2.68 0.99 1.11; O 2.83 -1.12 -0.60; Si 1.89 2.19 -1.17; O -2.74 1.36 -0.79"}, "hops": [{"top_eV": 2.09, "top_is": "the highest point of a pull or a band, as no saddle converged", "neighbours_at_the_top_Å": "O 2.43, O 2.49, O 2.51, O 2.58, O 2.71, O 3.23", "next_site_eV": -0.01, "neighbours_there_Å": "O 2.52, O 2.64, O 2.76, O 2.84, O 2.85, O 2.90, Zn 2.97, O 3.04, O 3.19, O 3.27", "guest_moves_Å": 0.5, "film's_largest_move_Å": 0.8}, {"top_eV": 0.27, "neighbours_at_the_top_Å": "O 2.54, O 2.67, O 2.75, O 2.81, O 2.86, O 2.87, Zn 2.98, O 3.05, O 3.12, O 3.34", "next_site_eV": 0.04, "neighbours_there_Å": "O 2.57, O 2.70, O 2.75, O 2.77, O 2.84, O 2.87, Zn 3.02, O 3.16, O 3.19, O 3.41", "guest_moves_Å": 0.1, "film's_largest_move_Å": 1.5}, {"top_eV": 3.26, "neighbours_at_the_top_Å": "O 2.42, O 2.59, Zn 2.70, O 2.72, O 2.74, O 2.75, O 2.81, Zn 2.88, Si 2.89, Zn 2.96, O 2.97, O 3.10, O 3.16", "next_site_eV": 1.61, "neighbours_there_Å": "O 2.58, O 2.64, O 2.65, O 2.72, O 2.77, O 2.79, O 3.02, O 3.25", "guest_moves_Å": 7.7, "film's_largest_move_Å": 4.3, "lesser_sites_passed": 5}, {"top_eV": 1.77, "neighbours_at_the_top_Å": "O 2.58, O 2.59, O 2.64, O 2.78, O 2.84, O 2.86, O 3.01, O 3.12", "next_site_eV": 1.48, "neighbours_there_Å": "O 2.50, O 2.62, O 2.67, O 2.78, O 2.92, O 2.95, O 3.05, O 3.23", "guest_moves_Å": 0.3, "film's_largest_move_Å": 1.3}, {"top_eV": 1.81, "neighbours_at_the_top_Å": "O 2.74, O 2.77, O 2.78, O 2.84, O 2.85, O 3.29, O 3.33", "next_site_eV": 1.48, "neighbours_there_Å": "O 2.58, O 2.81, O 2.83, O 2.85, O 2.98, O 3.01, O 3.01, O 3.10, O 3.17, O 3.36, Zn 3.49", "guest_moves_Å": 2.8, "film's_largest_move_Å": 0.6, "lesser_sites_passed": 1}, {"top_eV": 2.95, "neighbours_at_the_top_Å": "O 2.60, O 2.84, O 2.85, O 2.87, O 2.90, O 3.03, O 3.05, O 3.08, O 3.09, O 3.32, Zn 3.45", "next_site_eV": 2.72, "neighbours_there_Å": "O 2.60, O 2.81, O 2.85, O 2.91, O 2.93, O 3.01, O 3.01, O 3.09, O 3.10, O 3.29, Zn 3.41", "guest_moves_Å": 0.2, "film's_largest_move_Å": 1.0}], "film's_bonds_changed_at_the_end": {"broken": {"Zn–O": 9, "Si–O": 1}, "made": {"Zn–O": 13, "Si–O": 1}}, "lasting_change_in_the_film_eV": 1.38}}, "cell 2": {"search": "7 paths that a learned potential proposed, 374 pulls and 9 bands met 165 sites and 47 converged saddles, in 17,758 force calls, of which the last 3,324 gained little or nothing.", "barrier_eV": {"r²SCAN": 2.88, "r²SCAN+rVV10": 2.85, "PBEsol": 2.67, "HSE06": 2.96, "DD-PBE0": 2.99}, "r²SCAN": {"lowest_site": {"film's_bonds_changed": {"broken": {"Zn–O": 14}, "made": {"Zn–O": 14}}, "neighbours_Å": "O 2.64, O 2.77, O 2.80, Zn 2.87, O 2.93, O 2.97, O 3.04, O 3.17, O 3.27, O 3.35", "guest's_Bader_charge_e": 0.86, "cell's_moment_μB": 0, "film's_strain_energy_eV": 1.28, "atoms_within_3.6_Å_of_the_guest_xyz": "O -0.55 -2.40 -0.95; O -2.69 0.61 0.24; O 0.38 1.08 2.55; Zn 1.97 1.56 1.39; O 2.25 1.76 -0.63; O 1.48 -1.00 -2.37; O -0.81 0.40 -2.90; O -0.73 3.09 0.01; Zn -2.60 0.45 -1.83; Zn 1.38 -2.67 -1.28; O 2.13 -2.43 0.51; O 2.99 -0.08 1.49; O -0.59 -2.80 1.75; Zn -0.94 -0.20 3.40; Si 0.56 -0.25 -3.50"}, "highest_top": {"distance_from_the_lowest_site_Å": 10.1, "film's_bonds_changed_since_then": {"broken": {"Zn–O": 23}, "made": {"Zn–O": 22}}, "neighbours_Å": "O 2.56, O 2.57, O 2.60, O 2.65, O 2.67, O 2.96, O 3.01, O 3.28", "guest's_Bader_charge_e": 0.83, "cell's_moment_μB": 0, "highest_filled_level": {"over_the_film's_valence_edge_eV": -0.2, "share_on_the_guest": 0.02}, "film's_strain_energy_eV": 3.72, "atoms_within_3.6_Å_of_the_guest_xyz": "O -1.29 -1.26 1.82; O -0.12 0.31 -2.55; O 1.40 0.31 2.16; O -0.43 2.45 -0.92; O 0.78 -2.52 0.43; O 2.82 0.33 -0.86; O -2.83 -0.26 -0.98; Si -0.42 -2.59 1.50; Zn 1.76 0.01 -2.50; Zn -0.23 0.89 2.94; Si -0.70 1.81 -2.39; Zn 2.62 1.43 1.24; O -1.40 -2.46 -1.66; Zn -2.95 -0.34 1.58"}, "hops": [{"top_eV": 2.33, "neighbours_at_the_top_Å": "O 2.47, O 2.54, O 2.69, O 2.79, Si 2.89, O 3.30", "next_site_eV": 0.37, "neighbours_there_Å": "O 2.51, O 2.71, O 2.76, O 2.78, O 2.91, O 2.94, Zn 2.98, O 2.99, O 3.09", "guest_moves_Å": 4.5, "film's_largest_move_Å": 2.0, "lesser_sites_passed": 7}, {"top_eV": 0.82, "neighbours_at_the_top_Å": "O 2.51, O 2.72, O 2.77, O 2.83, O 2.89, O 2.97, Zn 3.02, O 3.02, O 3.07", "next_site_eV": 0.51, "neighbours_there_Å": "O 2.55, O 2.75, O 2.83, O 2.89, O 2.91, O 3.05, Zn 3.06, O 3.06, O 3.15", "guest_moves_Å": 0.2, "film's_largest_move_Å": 1.8, "lesser_sites_passed": 1}, {"top_eV": 2.59, "neighbours_at_the_top_Å": "O 2.55, O 2.58, O 2.71, O 2.75, O 2.77, O 2.99, O 3.08, Zn 3.08, Zn 3.10, O 3.18, O 3.36", "next_site_eV": 0.7, "neighbours_there_Å": "O 2.54, O 2.56, O 2.67, O 2.73, O 2.75, O 2.80, O 3.09, O 3.14, Zn 3.24", "guest_moves_Å": 5.7, "film's_largest_move_Å": 1.5, "lesser_sites_passed": 3}, {"top_eV": 2.57, "neighbours_at_the_top_Å": "O 2.42, O 2.48, O 2.64, O 2.69, Zn 2.91, O 3.00, O 3.04, O 3.25, O 3.25", "next_site_eV": 1.72, "neighbours_there_Å": "O 2.50, O 2.61, O 2.69, O 2.69, O 2.80, Zn 2.89, O 2.96, O 3.08, O 3.15", "guest_moves_Å": 3.6, "film's_largest_move_Å": 2.0, "lesser_sites_passed": 1}, {"top_eV": 2.52, "neighbours_at_the_top_Å": "O 2.53, O 2.57, O 2.59, O 2.65, Zn 2.65, Zn 2.86, O 2.89, O 2.93, O 2.98", "next_site_eV": 1.93, "neighbours_there_Å": "O 2.52, O 2.66, O 2.71, O 2.79, Zn 2.81, O 2.83, Zn 2.84, O 2.88, Si 2.93, O 2.98", "guest_moves_Å": 0.6, "film's_largest_move_Å": 2.9, "lesser_sites_passed": 1}, {"top_eV": 2.88, "neighbours_at_the_top_Å": "O 2.56, O 2.57, O 2.60, O 2.65, O 2.67, O 2.96, O 3.01, O 3.28", "next_site_eV": 2.05, "neighbours_there_Å": "O 2.60, O 2.61, O 2.65, O 2.69, O 2.69, O 2.73, O 3.36", "guest_moves_Å": 2.6, "film's_largest_move_Å": 2.7, "lesser_sites_passed": 1}], "film's_bonds_changed_at_the_end": {"broken": {"Zn–O": 26}, "made": {"Zn–O": 25}}, "lasting_change_in_the_film_eV": 0.02}}}, "doubts": ["Some of these results are doubtful; see the notes after them."], "notes_on_the_results": {"doubts": ["In cell 1 the guest leaves the film damaged, so a lower way probably exists, which may be a collective one."]}, "run_times": ["further relaxations at one charge, in r²SCAN at the searches' cutoff, in our DFT code, 2 runs (113 atoms): 68 to 70 s each on one H100.", "a stretch of the search for hops, in r²SCAN at the searches' cutoff, in our DFT code, 6 runs (113 atoms): 283 to 1,667 s each on one H100.", "searches for saddles and their ends with a learned potential, and not DFT, 6 runs (113 atoms): 596 to 754 s each on one shared H100.", "saddles from proposed paths, in r²SCAN at the searches' cutoff, in our DFT code, 3 runs (113 atoms): 103 to 205 s each on one H100.", "relaxations of the film with the guest taken out, in r²SCAN at the searches' cutoff, in our DFT code, 3 runs (112 atoms): 179 to 613 s each on 4 vCPUs (AMD EPYC 9755).", "single points in r²SCAN, with the search for lower states, in our DFT code, 9 runs (112 to 113 atoms): 48 to 482 s each on 8 vCPUs (AMD EPYC 9755).", "single points in r²SCAN, then r²SCAN+rVV10, then PBEsol, with the search for lower states, in our DFT code, 4 runs (113 atoms): 83 to 141 s each on 8 vCPUs (AMD EPYC 9755).", "single points in HSE06, then DD-PBE0, with the search for lower states, in our DFT code, 4 runs (113 atoms): 15 to 20 s each on one H100."]}